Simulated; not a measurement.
{"formula": "ZrNb2Mn9", "space_group": "R-3m", "property": "magnetic ground state among collinear orders", "method": {"name": "r²SCAN", "program": "dft", "known_error": "On metals of V to Ni other than oxides and halides in our tests, it told rightly whether a magnet has a net moment or is an antiferromagnet in 82 of 96, made strong magnets' net moments 14% too large on average, and gave moments to 13 of 22 that have no magnetic order. Its competing phases and elements may have used any of our builds. Put on one zero, their energies agreed within 0.13 meV per atom in nine of ten, but about one magnetic run in fifty ended in another state."}, "notes": ["The moments are spins alone, and a site's is that within a sphere whose radius is about 0.4 of its atom's shortest bond.", "A label such as Mn1 counts that element's sites, in the structure's order.", "Plain r²SCAN's moments in the antiferromagnetic metals that we tested were about right where the measured ones are large, but 1 to 2 μB too high where those are about 2 μB or less. Plain r²SCAN also gives moments, small or large, to many metals that have no magnetic order.", "r²SCAN's large moments on Mn made several metals' volumes over 5% too large in our tests."], "caution": "Some of these results are doubtful; see the notes after them.", "values": {"magnetic_order": "antiferromagnetic", "kind_of_order_is_decided_in_this_method": true, "net_moment_μB_per_formula_unit": 0.0, "site_moments_μB": {"Nb": [0.24, -0.24], "Mn1": [2.75, -2.75], "Mn2": [3.28, -3.28], "Mn3": [3.09, -3.09, 2.97, -2.97]}, "list_of_orders": [{"order": "the ground state's order (spins opposed in 2/3 of the Mn3–Mn3 pairs at 2.45 Å, all of the Mn1–Mn3 pairs at 2.47 Å, 2/3 of the Mn2–Mn3 pairs at 2.60 Å and 2/3 of the Mn3–Nb pairs at 2.87 Å)", "energy_meV_per_magnetic_atom": -255}, {"order": "spins opposed in 2/3 of the Mn3–Mn3 pairs at 2.45 Å, all of the Mn1–Mn3 pairs at 2.47 Å, 1/3 of the Mn2–Mn3 pairs at 2.60 Å and 2/3 of the Mn3–Nb pairs at 2.87 Å", "energy_meV_per_magnetic_atom": -220}, {"order": "spins opposed in none of the Mn3–Mn3 pairs at 2.45 Å, all of the Mn1–Mn3 pairs at 2.47 Å, all of the Mn2–Mn3 pairs at 2.60 Å and all of the Mn3–Nb pairs at 2.87 Å (0.6 μB on Nb)", "energy_meV_per_magnetic_atom": -196}, {"order": "Mn opposed to Nb (spins opposed in none of the Mn3–Mn3 pairs at 2.45 Å, none of the Mn1–Mn3 pairs at 2.47 Å, none of the Mn2–Mn3 pairs at 2.60 Å and all of the Mn3–Nb pairs at 2.87 Å) (1.2 μB on Nb)", "energy_meV_per_magnetic_atom": 0}]}, "structure": {"cell": {"a": 5.054, "c": 24.321}, "sites": [["Zr", "3a", 0, 0, 0], ["Nb", "6c", 0, 0, 0.1419], ["Mn", "3b", 0, 0, 0.5], ["Mn", "6c", 0, 0, 0.3368], ["Mn", "18h", 0.1619, 0.8381, 0.2472]], "relaxed_in": "r²SCAN", "starting_structure": "a calculated one from the Alexandria database"}, "ground_state": {"method": "r²SCAN", "program": "dft", "energy_above_hull_meV_per_atom": 60}, "notes_on_the_results": {"notes": ["By their coarse meshes of k-points, the list's energies can be several meV off.", "Spins are opposed in 2/3 of the Mn3–Mn3 pairs at 2.45 Å and in all of the Mn1–Mn3 pairs at 2.47 Å.", "This is the lowest state found from 70 collinear starts. The list's distances and energies, per Mn, are from rougher runs with fewer k-points, on one structure close to the final one. With the two compared states relaxed and with the full k-points, this state lies 210 meV per Mn below parallel spins. The list leaves out further states, from −191 up.", "In its magnetic order, a distortion strains the crystal by up to 1.1% and shifts atoms by up to 0.09 Å, which is averaged out in the structure that is given.", "In the relaxed state with parallel spins, an ion's moment is under half of its size here, so that difference isn't a coupling of the spins."]}}